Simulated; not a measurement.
{"formula": "EuMgZn", "space_group": "P-62m", "property": "magnetic ground state among collinear orders", "method": {"name": "r²SCAN", "program": "dft", "known_error": "On compounds whose moments are Eu's in our tests, it told rightly whether a magnet has a net moment or is an antiferromagnet in 40 of 65, gave a net moment to 25 of the 51 antiferromagnets, and gave moments to all 6 that have no magnetic order. Its competing phases and elements may have used any of our builds. Put on one zero, their energies agreed within 0.13 meV per atom in nine of ten, but about one magnetic run in fifty ended in another state."}, "notes": ["The moments are spins alone, and a site's is that within a sphere whose radius is about 0.4 of its atom's shortest bond.", "A label such as Zn2 counts that element's sites, in the structure's order.", "The polarisation is averaged over about 0.1 eV.", "Eu's filled 4f levels lie too high, and can add states of one spin at the Fermi level, so the polarisation may be far too large.", "r²SCAN puts Eu's filled 4f levels too high, which narrows the gap of a compound of divalent Eu or closes it, and its volume can be 5% too small.", "r²SCAN can choose the wrong magnetic order in a metal."], "caution": "Some of these results are doubtful; see the notes after them.", "structure": {"cell": {"a": 7.56, "c": 4.594}, "sites": [["Eu", "3f", 0.417, 0, 0], ["Mg", "3g", 0.763, 0, 0.5], ["Zn", "1a", 0, 0, 0], ["Zn", "2d", "1/3", "2/3", 0.5]], "relaxed_in": "r²SCAN", "starting_structure": "a calculated one from the Alexandria database"}, "values": {"magnetic_order": "ferromagnetic", "kind_of_order_is_decided_in_this_method": true, "net_moment_μB_per_formula_unit": 7.79, "magnetisation_T": 1.2, "site_moments_μB": {"Eu": 6.94, "Mg": 0.03, "Zn2": 0.14}, "spin_polarisation_at_fermi_level_percent": 26, "list_of_orders": [{"order": "parallel spins", "energy_meV_per_magnetic_atom": 0}, {"order": "spins opposed in 1/3 of the Eu–Eu pairs at 3.93 Å, all at 4.59 Å and 2/3 at 5.46 Å", "energy_meV_per_magnetic_atom": 27}, {"order": "spins opposed in 1/3 of the Eu–Eu pairs at 3.93 Å, none at 4.59 Å and 2/3 at 5.46 Å", "energy_meV_per_magnetic_atom": 34}, {"order": "spins opposed in none of the Eu–Eu pairs at 3.93 Å, half at 4.59 Å and none at 5.46 Å", "energy_meV_per_magnetic_atom": 37}]}, "ground_state": {"method": "r²SCAN", "program": "dft", "energy_above_hull_meV_per_atom": 2}, "notes_on_the_results": {"notes": ["By their coarse meshes of k-points, the list's energies can be several meV off.", "This is the lowest state found from nine collinear starts. The list's distances and energies, per Eu, are from rougher runs with fewer k-points, on the structure relaxed from parallel spins. With the two compared states relaxed and with the full k-points, the best other state lies 9.5 meV per Eu higher. The list leaves out further states, from +49 up.", "The best other state, which lay at +27 meV per Eu in the rougher runs, has relaxed into a structure that differs from the ground state's by a strain of up to 4.7% and shifts of up to 0.04 Å. A start with parallel spins that is relaxed from there reaches no clearly lower form."]}}